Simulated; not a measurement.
{"film": "Mo", "face": "Mo(110)", "precursor": "MoO2I2", "co_reactants": ["SiH(CH3)3"], "about": "A calculated cycle of thermal atomic layer deposition (ALD), in growth on one face of the film itself, so it says nothing of nucleation on another material. Its values are calculated, and use a measurement only where they say so. The precursor and the process may never have been tried, and volatility wasn't calculated. * marks an adsorbed species, (g) a gas and (s) a solid. Formulas show which atoms are joined, and no multiple bonds.", "caveat": "In rev-vdW-DF2's tests of this slab with Cl, CO and an adatom, a finer k-mesh than the energies' moved an energy of adsorption by up to 0.03 eV (1.5%), a wider cell (where the site was the same) by 0.02 eV (0.8%), and more held layers by 0.02 eV (0.9%), where the percentages are of those energies' mean size.", "series": ["Thermal ALD on Mo(110) with SiH(CH3)3, in which the metal's precursor changes", "Thermal ALD on Mo(110) from MoO2I2, in which the co-reactant changes", "Thermal ALD from MoO2I2 and SiH(CH3)3, in which the film or its face changes"], "conditions": "MoO2I2 at 10 Pa for 2 s, then SiH(CH3)3 at 100 Pa for 10 s, each followed by 5 s in vacuum.", "method": {"slab": "The slab was cut from the crystal at rev-vdW-DF2's lattice (a = 3.149 Å), and is 6.7 Å thick, with its lowest 50% of atoms held.", "dft": "Plane-wave PAW DFT in our DFT code. Each adsorbed fragment and each step was calculated alone on a slab about 11 to 14 Å wide. Learned potentials proposed poses and paths, and rev-vdW-DF2 gave the structures and the adsorbates' harmonic vibrations. r²SCAN+rVV10, optB88-vdW and RPBE are single points on those. optB88-vdW is close kin to rev-vdW-DF2, so their agreement shows little. RPBE has no dispersion, and can leave a molecule unbound on those structures, which acts as a false barrier to its landing, so its kinetics means little for bulky precursors.", "network": "The steps were listed by rule: the loss of each ligand, the scissions of small fragments, chosen transfers of H and of ligands, and the ways to volatile products. A step outside that list may be faster. A metal complex or silane that any of our cycles doses is taken only in the pose in which it lands, even where a step makes it on the face. Some have a form that is lower by 0.2 to about 2 eV, so such a step can be far too slow. No step here joins C* to C2*, which can matter. ", "rates": "Harmonic transition-state theory, on the adsorbates' own modes less a saddle's lowest, with those under 50 cm⁻¹ raised to that, and ideal gases with their full entropy. There's no tunnelling, and equivalent paths count once. Diffusion and a molecule's landing in its adsorbed state are assumed to have no barrier. An atom joins or leaves a solid, with no barrier, as a bare adatom. On a flat face a lone one usually lies well above the solid, so the last ligand may leave more easily at a real step or island. A metal atom can also do so with one of the face's O, as at a kink, and in a further run with one halogen. Either can give etching, which may or may not be real. Where DFT's layers of a compound film's own elements, or of Al or Zn, gather into islands, atoms also pass straight between those and the solids, which can speed etching as well as growth, though a step's values are a lone adatom's. Other atoms first have to leave theirs.", "simulation": "Our own mean-field rate equations, with 15 sites a nm² and nothing fitted to measurements, ran from the clean face for up to 100 cycles. Residues can go on building up for thousands, so even a growth that isn't marked as still changing may later fall, or stop. By-products never return, one with a metal, Si or B but no C or H leaves no faster than its vapour pressure in that functional allows (where it isn't also a reactant, and the calculated solids and 100 Pa of O2 can make it up; RPBE's is often many powers of ten above the others', and can give false etching), and the face keeps its structure. In a cycle, residues stay on top and block the face, and a solid that their chemical potentials favour is only noted. The precursor was also run by itself, on the steps that all its cycles on this face share, and once more with its metal's carbides, nitrides, oxides and phosphides free to grow and one atomic layer of the film within reach. Any carbon of its own can also become graphite, with no barrier, in a third such run, and in no other. In those three its own O, and its N except on a nitride, are crowded as its other fragments are. No other solid has a surface of its own, so the model can miss the growth of an oxide that ends a real window. The cycles ended sooner only where they repeated exactly, or were very slow to integrate. Any others are marked as still changing if their deposit varied by over 5% plus 0.005 atoms a nm² in the last 30, unless they swing. A swing's mean can depend on the time steps. Si or B that nothing takes up stays adsorbed, so its dose limits itself by assumption. Bare foreign adatoms that are under 1e-20 a site name no solid, unless the face also holds islands of them, or bare carbon chains. A gas whose solids weren't calculated is assumed to have another halide's vapour pressure: MoOI4 takes MoOBr4's. In rev-vdW-DF2 at 300 °C, 37 pairs of one metal's like chlorides, bromides and iodides, of which at least one was under 100 Pa, differed by a mean 0.8 powers of ten (6% of the free energy of vaporisation), and Mo's and Rh's fluorides by up to 4.", "crowding": "A fragment's binding weakens as in DFT's layers of it, or of one with the same two or more atoms other than H, and steeply beyond the densest, which a small cell can make too sharp for a large ligand. Any other, and NH3, is raised by the layer's spreading pressure times its van der Waals footprint, and if it's volatile by at most its binding. Any attraction in DFT's layers is left out, unless single atoms gather into islands. A gas with a calculated vapour pressure counts as volatile above 1e-4 Pa, a sharp switch that can itself start or stop the growth. Only this cycle's own layers lend their curves, so another cycle on this face may crowd the same fragment differently. A molecule that may lie on top of the layer takes almost no room, so one that evaporates slowly can pile up past a layer. A metal complex's saddle is raised as its reactants are, and any other by the mean of its two sides. There are no hydrogen bonds between unlike species, so NH3 and H2O are hindered too much. In 5678 of our rev-vdW-DF2 calculations of a fragment or a saddle in a layer of another, made after this rule was chosen, the mean rise was 0.52 eV, and 0.80 eV by this rule, whose mean error was 0.50 eV (77% of the rises' mean size). 40% of those layers were of O, CO, Cl or F, and 75% on pure metals. A full layer can jam, since a step's products need their whole size in it, which can give a false lack of growth. Growth can be very sensitive to those sizes: making one residue 7% smaller cut one cycle's a hundredfold, and giving fragments that differ only in H their own sizes, in place of one, moved some onsets by over 200 K, in several functionals alike. The model also assumes that H crowds only H, that bare metal atoms crowd only each other, that a co-reactant's own O, N, halogen, Si, B, Al or Zn species crowd only each other (but for O beside a halide or oxide precursor), and that all the rest crowd each other. In DFT's layers those groups do crowd each other. The assumption stands in for a real layer's defects and for reactions on top of it, so the groups' amounts can add up to more than a real face holds. One further run has a single group."}, "checks_against_measurements": ["This model missed our pass mark against published processes (70% of each outcome right, and temperatures within 50 K, better than guessing their median and 75% in order). So did an earlier version, whose cases guided its changes. It ran at its own doses, on flat faces, and is fitted to no case, but wasn't built blind to any. Growth counted, self-limited or not, at any temperature that the paper tried, unless one foreign solid stayed favoured. The figures are rev-vdW-DF2's. Its new cases are too few for a pass. Of 6 processes that grew the metal, it grew it in 3, but all of those are just old cases with one more dose. In 6 that grew an oxide or a nitride, it grew no metal, but nothing else either. For 7 precursors, its temperatures of decomposition were a mean 219 K from the published ones (42% of the absolute temperature; +162 K with its sign), or 120 K (23%; +40 K) if their carbon can become graphite, against 85 K for guessing their median. Many of the published ones are only upper bounds, and one is disputed. On the old cases, which are no test of the changes, it grew the metal in 19 of the 24 that did (RPBE in 4, and rev-vdW-DF2 in 2 if every adsorbate crowds every other), and wrongly in 3 of the 11 that didn't. It was off by 78 K (16%; +58 K) in 18 lowest reported temperatures of growth, against 47 K for guessing, and by 267 K (50%; +255 K) in 8 of decomposition, or 126 K (24%; +37 K) with graphite, against 86 K. Temperatures outside 50 to 650 °C count as those ends, and without graphite 9 of the 15 precursors didn't decompose below 650 °C. Most of the processes that grew the metal burn the ligands of Ru, Rh or Ir, and none confirms the model's growth from a chloride, or of a silicide or an aluminide.", "Against the tabulated enthalpies of 26 whole reactions of 12 precursors (halides, carbonyls and RuO₄), for each molecule of precursor, the mean absolute error was 1.57 eV (47% of the mean size) in rev-vdW-DF2, 1.59 (47%) in r²SCAN+rVV10, 1.94 (57%) in optB88-vdW and 1.76 (52%) in RPBE. Every one was too far uphill in every method, so the methods' spread doesn't show this error. VASP repeated three of them in all but RPBE, and was a further 0.05 to 0.36 eV uphill (2% to 13% of the error). In rev-vdW-DF2, 93 differences between them of over 0.3 eV (5.1 on average) were 15% off, and 95% had the right sign. So rev-vdW-DF2 missed our pass mark (0.5 eV and 15%). For 3 that burn two precursors' ligands, the mean absolute error was 5.53 eV (8.9% of the mean size) in rev-vdW-DF2, 4.46 (7.1%) in r²SCAN+rVV10, 5.67 (9.1%) in optB88-vdW and 4.88 (7.8%) in RPBE. So rev-vdW-DF2 missed our pass mark (the same).", "Against 15 barriers of small molecules on Ru, Rh, Ir and NiAl, derived from measurements (three are those of functionals that match molecular beams, one of them RPBE), the mean absolute error was 0.41 eV (46% of the mean size) in rev-vdW-DF2, 0.50 (55%) in r²SCAN+rVV10, 0.35 (39%) in optB88-vdW and 0.16 (18%) in RPBE. On average rev-vdW-DF2 put the 7 from the gas 0.56 eV (77%) too low, the 5 splittings on the surface 0.29 eV (31%) too low and the 3 recombinations 0.28 eV (22%) too high. In rev-vdW-DF2, 29 differences between them of over 0.2 eV (0.87 on average) were 58% off, and 86% had the right sign. So rev-vdW-DF2 missed our pass mark (0.2 eV and 25%, with differences under 50% off and 85% right in sign). RPBE met it. Trends between faces are barely tested. No measured case had a halogen, a precursor or a large ligand, or was on Mo or a silicide.", "Against 9 binding energies of H, O and small molecules on Ru, Rh and Ir, derived from measurements, the mean absolute error was 0.33 eV (29% of the mean size) in rev-vdW-DF2, 0.49 (43%) in r²SCAN+rVV10, 0.33 (29%) in optB88-vdW and 0.29 (25%) in RPBE. In rev-vdW-DF2, all of them were too strong. RPBE's error is mostly that of NH₃ and two alkanes, which it binds too weakly or not at all. In rev-vdW-DF2, 7 differences between them of over 0.2 eV (0.61 on average) were 25% off, and 100% had the right sign. So rev-vdW-DF2 missed our pass mark (0.2 eV and 25%, with differences under 50% off and 85% right in sign). Trends between faces are barely tested. No measured case had a halogen, a precursor or a large ligand, or was on Mo or a compound."], "this_network": {"fragments": 95, "steps": {"with a saddle": 140, "with no saddle on their lowest proposed path": 6, "with an estimated top": 11, "dropped, since a fragment of theirs falls apart by itself": 18, "left out for want of a value": 2}, "layers": 14, "left_out": ["MoI* + H* → Mo* + HI*", "SiI* + H* → HI* + Si*"]}, "how_steps_are_given": "Each functional's list is the reaction energy and the barrier (electronic, in eV), and log10 of the rate constant per second at 200, 300 and 400 °C. All are for the bare face, and count from reactants that lie apart, so crowding changes them. A rate is the constant times each reactant's coverage, and a landing's is for one site at its dose's pressure. The bonds and the prefactor are rev-vdW-DF2's, and the prefactor goes with the electronic barrier at 300 °C. The lists of fastest steps rank only scissions, chosen transfers and desorption, and not additions or most other reverse steps, which may be faster.", "cycle": {"simulation": "rev-vdW-DF2's at 575 °C", "outcome": "self-limited growth, with solid SiO2 favoured", "its last cycle's balance for each Mo atom, to two figures, without traces but with side reactions, which an endless supply of gas can make huge": "2.6 MoO2I2(g) + 0.94 SiH(CH3)3(g) → Mo(s) + 1.4 MoOI3(g) + 0.19 MoOI2(g) + 0.14 SiI2(g) + 0.76 SiO(g) + 2.8 CO(g) + 4.7 H2(g) + 0.068 I2(g) + 0.059 I(g)", "doubt": "For its gases to leave at 575 °C, the model's crowding has to weaken their binding: MoOI3's by at least 3.5 eV. On a real face they may stay, or react in another way.", "route": "One closed route along that cycle's net flows, for one unit of Mo. Others run beside it, so its net reaction needn't be the balance.", "net": {"reaction": "3 MoO2I2(g) + SiH(CH3)3(g) → Mo(s) + 2 MoOI3(g) + SiO(g) + 3 CO(g) + 5 H2(g)", "electronic energy, and free energy at 200, 300 and 400 °C with each gas at 1 bar, in eV": {"rev-vdW-DF2": [9.12, 3.61, 2.67, 1.72], "r²SCAN+rVV10": [9.81, 4.3, 3.36, 2.41], "optB88-vdW": [9.04, 3.53, 2.58, 1.63], "RPBE": [9.08, 3.57, 2.63, 1.67]}, "agreement": "The functionals agree on the sign at 300 °C, where they differ by up to 0.78 eV, or 28% of its mean size.", "by_other_methods": {"about": "Enthalpy at 298 K, partly from measurement. The gases and the solid's free atoms are in each method, in Gaussians, with rev-vdW-DF2's vibrations. The atoms condense by their elements' measured enthalpies of sublimation (CRC Handbook, 2000), and a compound forms from its elements in rev-vdW-DF2. It has no spin–orbit coupling, whose lowering of a heavy atom would put deposition further downhill. No rate or simulation uses it. Against the tabulated enthalpies of 12 reductions of gaseous halides and oxides by H₂, the mean absolute error was 0.46 eV (20% of the mean size) in ωB97M-V, 0.55 (23%) in ωB97M(2) and 0.35 (15%) in CCSD(T). So ωB97M-V missed our pass mark (0.5 eV and 15%). On the 26 reactions by which the slabs' methods were checked, the mean absolute error was 0.72 eV (21% of the mean size) in ωB97M-V, 0.85 (25%) in ωB97M(2) and 0.32 (9.4%) in CCSD(T). On the 3 that burn ligands, the mean absolute error was 1.68 eV (2.7% of the mean size) in ωB97M-V, 1.68 (2.7%) in ωB97M(2) and 0.32 (2.1%) in CCSD(T) (on the 1 that gave a value). No scored case had Rh or Ir.", "enthalpy_at_25_°C_eV": {"CCSD(T)": 6.11, "ωB97M-V": 5.3, "ωB97M(2)": 6.82}}}, "doses": [{"dose": "MoO2I2", "sum": "3 MoO2I2(g) → Mo(s) + 2 MoOI3(g) + 4 O*", "steps": [{"step": "MoO2I2(g) → MoO2I2*", "times": "3", "rev-vdW-DF2": [-6.28, 0.0, 3.6, 3.6, 3.5], "r²SCAN+rVV10": [-7.0, 0.0, 3.6, 3.6, 3.5], "optB88-vdW": [-6.14, 0.0, 3.6, 3.6, 3.5], "RPBE": [-4.01, 0.0, 3.6, 3.6, 3.5]}, {"step": "MoO2I2* → MoOI2* + O*", "times": "2", "rev-vdW-DF2": [-0.27, 0.42, 8.5, 9.2, 9.8], "r²SCAN+rVV10": [-0.24, 0.45, 8.2, 9.0, 9.6], "optB88-vdW": [-0.32, 0.4, 8.7, 9.4, 10.0], "RPBE": [-0.33, 0.38, 8.9, 9.6, 10.1], "bonds_at_the_saddle": "Mo–O 2.69 Å", "log10_prefactor": 12.9}, {"step": "MoO2I2* → MoO2I* + I*", "rev-vdW-DF2": [-0.36, 0.35, 9.0, 9.6, 10.1], "r²SCAN+rVV10": [-0.3, 0.39, 8.6, 9.3, 9.8], "optB88-vdW": [-0.38, 0.29, 9.6, 10.2, 10.5], "RPBE": [-0.38, 0.33, 9.2, 9.8, 10.3], "bonds_at_the_saddle": "Mo–I 3.85 Å", "log10_prefactor": 12.7}, {"step": "MoO2I* → MoO2* + I*", "rev-vdW-DF2": [-0.18, 0.1, 11.1, 11.3, 11.4], "r²SCAN+rVV10": [-0.19, 0.12, 10.9, 11.1, 11.3], "optB88-vdW": [-0.18, 0.08, 11.4, 11.5, 11.6], "RPBE": [-0.21, 0.06, 11.5, 11.6, 11.7], "bonds_at_the_saddle": "Mo–I 4.12 Å", "log10_prefactor": 12.2}, {"step": "MoOI2* + I* → MoOI3*", "times": "2", "rev-vdW-DF2": [0.24, 0.45, 7.8, 8.6, 9.2], "r²SCAN+rVV10": [0.24, 0.51, 7.1, 8.1, 8.7], "optB88-vdW": [0.25, 0.44, 7.9, 8.7, 9.3], "RPBE": [0.32, 0.48, 7.4, 8.3, 9.0], "bonds_at_the_saddle": "Mo–I 3.12 Å", "log10_prefactor": 12.5}, {"step": "MoOI3* → MoOI3(g)", "times": "2", "rev-vdW-DF2": [6.97, 6.97, -54.2, -41.4, -32.4], "r²SCAN+rVV10": [7.53, 7.53, -60.1, -46.3, -36.6], "optB88-vdW": [6.79, 6.79, -52.3, -39.8, -31.1], "RPBE": [4.58, 4.58, -28.7, -20.4, -14.5], "log10_prefactor": 19.9}, {"step": "MoO2* → MoO* + O*", "rev-vdW-DF2": [0.02, 10.8, 11.1, 11.3], "r²SCAN+rVV10": [-0.01, 10.8, 11.1, 11.3], "optB88-vdW": [-0.01, 0.15, 11.0, 11.3, 11.5], "RPBE": [-0.07, 0.07, 11.8, 11.9, 12.0], "bonds_at_the_saddle": "Mo–O 3.15 Å", "log10_prefactor": 12.6}, {"step": "MoO* → Mo(s) + O*, as at a kink, with no saddle by assumption", "reaction_energy_eV": {"rev-vdW-DF2": -1.58, "r²SCAN+rVV10": -1.63, "optB88-vdW": -1.51, "RPBE": -1.52}}]}, {"dose": "SiH(CH3)3", "sum": "SiH(CH3)3(g) + 4 O* → SiO(g) + 3 CO(g) + 5 H2(g)", "steps": [{"step": "SiH(CH3)3(g) → SiH(CH3)3*", "rev-vdW-DF2": [-0.42, 0.0, 5.0, 4.9, 4.9], "r²SCAN+rVV10": [-0.55, 0.0, 5.0, 4.9, 4.9], "optB88-vdW": [-0.48, 0.0, 5.0, 4.9, 4.9], "RPBE": [0.44, 0.44, -2.6, -1.7, -1.0]}, {"step": "SiH(CH3)3* → Si(CH3)3* + H*, with no saddle by assumption", "note": "Many starts of SiH(CH3)3* fell apart as they relaxed on the learned potential PET-MAD, so the simulation lets it split and rejoin with no saddle, beside any path that has one. DFT didn't test that.", "reaction_energy_eV": {"rev-vdW-DF2": -1.48, "r²SCAN+rVV10": -1.64, "optB88-vdW": -1.29, "RPBE": -1.11}}, {"step": "Si(CH3)3* → Si(CH3)2* + CH3*", "rev-vdW-DF2": [-0.39, 0.49, 7.9, 8.8, 9.4], "r²SCAN+rVV10": [-0.43, 0.5, 7.8, 8.7, 9.3], "optB88-vdW": [-0.31, 0.55, 7.3, 8.3, 8.9], "RPBE": [-0.32, 0.61, 6.7, 7.7, 8.5], "bonds_at_the_saddle": "Si–C 2.30 Å", "log10_prefactor": 13.1}, {"step": "Si(CH3)2* → SiCH3* + CH3*", "rev-vdW-DF2": [-0.9, 0.22, 10.5, 10.9, 11.1], "r²SCAN+rVV10": [-0.99, 0.22, 10.5, 10.9, 11.2], "optB88-vdW": [-0.83, 0.25, 10.2, 10.6, 10.9], "RPBE": [-0.81, 0.28, 9.8, 10.3, 10.7], "bonds_at_the_saddle": "C–Si 2.20 Å", "log10_prefactor": 12.8}, {"step": "SiCH3* → CH3* + Si*", "rev-vdW-DF2": [-0.04, 1.19, 0.0, 2.1, 3.6], "r²SCAN+rVV10": [-0.04, 1.3, -1.1, 1.2, 2.8], "optB88-vdW": [0.03, 1.23, -0.4, 1.8, 3.3], "RPBE": [0.34, 1.48, -3.0, -0.4, 1.5], "bonds_at_the_saddle": "C–Si 2.20 Å", "log10_prefactor": 12.6}, {"step": "CH3* → CH2* + H*", "times": "3", "rev-vdW-DF2": [-0.24, 0.65, 7.5, 8.5, 9.2], "r²SCAN+rVV10": [-0.32, 0.68, 7.2, 8.2, 9.0], "optB88-vdW": [-0.21, 0.69, 7.1, 8.2, 8.9], "RPBE": [-0.2, 0.69, 7.2, 8.2, 9.0], "bonds_at_the_saddle": "C–H 1.59 Å", "log10_prefactor": 14.3}, {"step": "CH2* → CH* + H*", "times": "3", "rev-vdW-DF2": [-0.77, 11.3, 11.5, 11.6], "r²SCAN+rVV10": [-0.85, 0.16, 11.4, 11.5, 11.7], "optB88-vdW": [-0.77, 0.2, 11.0, 11.2, 11.4], "RPBE": [-0.75, 0.18, 11.2, 11.4, 11.5], "bonds_at_the_saddle": "C–H 1.51 Å", "log10_prefactor": 13.0}, {"step": "CH* → C* + H*", "times": "3", "rev-vdW-DF2": [-0.01, 1.11, 2.3, 4.2, 5.5], "r²SCAN+rVV10": [-0.03, 1.18, 1.5, 3.5, 4.9], "optB88-vdW": [0.04, 1.17, 1.6, 3.6, 5.0], "RPBE": [0.16, 1.24, 0.9, 3.0, 4.5], "bonds_at_the_saddle": "C–H 1.53 Å", "log10_prefactor": 13.9}, {"step": "Si* + O* → SiO*", "rev-vdW-DF2": [0.95, 1.02, 2.3, 4.2, 5.5], "r²SCAN+rVV10": [1.07, 1.18, 0.6, 2.8, 4.3], "optB88-vdW": [0.94, 1.03, 2.2, 4.1, 5.5], "RPBE": [0.95, 1.08, 1.7, 3.7, 5.1], "bonds_at_the_saddle": "O–Si 2.13 Å", "log10_prefactor": 13.2}, {"step": "SiO* → SiO(g)", "rev-vdW-DF2": [3.34, 3.34, -18.6, -12.5, -8.2], "r²SCAN+rVV10": [3.79, 3.79, -23.3, -16.4, -11.6], "optB88-vdW": [3.25, 3.25, -17.6, -11.7, -7.6], "RPBE": [2.7, 2.7, -11.7, -6.8, -3.4], "log10_prefactor": 16.9}, {"step": "C* + O* → CO*", "times": "3", "rev-vdW-DF2": [1.73, 2.56, -13.8, -9.0, -5.7], "r²SCAN+rVV10": [1.88, 2.79, -16.1, -11.0, -7.4], "optB88-vdW": [1.71, 2.54, -13.5, -8.8, -5.5], "RPBE": [1.4, 2.42, -12.3, -7.8, -4.7], "bonds_at_the_saddle": "C–O 1.88 Å", "log10_prefactor": 13.5}, {"step": "CO* → CO(g)", "times": "3", "rev-vdW-DF2": [1.97, 1.97, -4.7, -1.1, 1.4], "r²SCAN+rVV10": [2.17, 2.17, -6.7, -2.8, -0.1], "optB88-vdW": [1.91, 1.91, -4.0, -0.5, 1.8], "RPBE": [1.45, 1.45, 0.9, 3.5, 5.3], "log10_prefactor": 16.2}, {"step": "2 H* → H2*, with no saddle by assumption", "times": "5", "note": "Many starts of H2* fell apart as they relaxed on the learned potential PET-MAD, so the simulation lets it split and rejoin with no saddle, beside any path that has one. DFT didn't test that.", "reaction_energy_eV": {"rev-vdW-DF2": 1.01, "r²SCAN+rVV10": 1.13, "optB88-vdW": 0.99, "RPBE": 0.95}}, {"step": "H2* → H2(g)", "times": "5", "rev-vdW-DF2": [0.4, 0.4, 10.5, 11.1, 11.6], "r²SCAN+rVV10": [0.49, 0.49, 9.5, 10.3, 10.9], "optB88-vdW": [0.35, 0.35, 11.0, 11.6, 11.9], "RPBE": [0.21, 0.21, 12.6, 12.8, 13.0], "log10_prefactor": 14.7}]}]}, "competing_reactions": {"fastest_steps_of_each_reactant_and_ligand": {"MoO2I2*": [{"step": "MoO2I2* → MoO2* + 2 I*, with no saddle by assumption", "note": "Many starts of MoO2I2* fell apart as they relaxed on the learned potential PET-MAD, so the simulation lets it split and rejoin with no saddle, beside any path that has one. DFT didn't test that.", "reaction_energy_eV": {"rev-vdW-DF2": -0.54, "r²SCAN+rVV10": -0.49, "optB88-vdW": -0.56, "RPBE": -0.6}}, {"step": "MoO2I2* → MoO2I* + I*", "values": "as above"}, {"step": "MoO2I2* → MoOI2* + O*", "values": "as above"}, {"step": "MoO2I2* → MoO2I2(g)", "rev-vdW-DF2": [6.28, 6.28, -47.5, -35.9, -27.9], "r²SCAN+rVV10": [7.0, 7.0, -55.2, -42.3, -33.3], "optB88-vdW": [6.14, 6.14, -46.0, -34.7, -26.9], "RPBE": [4.01, 4.01, -23.3, -16.0, -10.9], "log10_prefactor": 19.3}], "SiH(CH3)3*": [{"step": "SiH(CH3)3* → Si(CH3)3* + H*, with no saddle by assumption", "values": "as above"}, {"step": "SiH(CH3)3* → SiH(CH3)3(g)", "rev-vdW-DF2": [0.42, 0.42, 11.4, 12.1, 12.6], "r²SCAN+rVV10": [0.55, 0.55, 10.1, 11.0, 11.6], "optB88-vdW": [0.48, 0.48, 10.8, 11.6, 12.1], "RPBE": [-0.44, 0.0, 13.0, 13.1, 13.1], "log10_prefactor": 15.8}, {"step": "SiH(CH3)3* → Si(CH3)3* + H*", "note": "Its top isn't a converged saddle, but is held where a learned potential's was.", "rev-vdW-DF2": [-1.48, 9.8, 10.1, 10.2], "r²SCAN+rVV10": [-1.64, 0.15, 10.0, 10.2, 10.4], "optB88-vdW": [-1.29, 0.22, 9.2, 9.6, 9.8], "RPBE": [-1.11, 0.32, 8.2, 8.7, 9.1], "log10_prefactor": 11.5}]}, "the_precursor_alone": {"about": "One dose and purge of the precursor on the clean face at 400 °C, in rev-vdW-DF2's simulation.", "gases_given_off_less_taken_up_per_nm2": {"MoO2I2(g)": -11, "MoOI3(g)": 7.0, "I2(g)": 0.067, "MoOI2(g)": 0.014}, "left_on_each_nm2": {"O*": 14}, "doubt": "For its gases to leave at 400 °C, the model's crowding has to weaken their binding: MoOI3's by at least 4.2 eV. On a real face they may stay, or react in another way.", "one_of_its_routes": "MoO2I2(g) → 1/3 Mo(s) + 2/3 MoOI3(g) + 4/3 O*", "steps": [{"step": "MoO2I2(g) → MoO2I2*", "values": "as above"}, {"step": "MoO2I2* → MoOI2* + O*", "times": "2/3", "values": "as above"}, {"step": "MoO2I2* → MoO2* + 2 I*, with no saddle by assumption", "times": "1/3", "values": "as above"}, {"step": "MoOI2* + I* → MoOI3*", "times": "2/3", "values": "as above"}, {"step": "MoOI3* → MoOI3(g)", "times": "2/3", "values": "as above"}, {"step": "MoO2* → MoO* + O*", "times": "1/3", "values": "as above"}, {"step": "MoO* → Mo(s) + O*, as at a kink, with no saddle by assumption", "times": "1/3", "values": "as above"}]}, "by_thermodynamics": {"about": "Each reactant's most favourable overall reaction by itself or with the film, whatever its rate, among the calculated solids and this network's gases, by rev-vdW-DF2's free energy at 300 °C.", "MoO2I2": {"reaction": "Mo(s) + MoO2I2(g) → MoI2(s) + MoO2(s)", "electronic energy, and free energy at 200, 300 and 400 °C with each gas at 1 bar, in eV": {"rev-vdW-DF2": [-2.69, -1.48, -1.24, -1.01], "r²SCAN+rVV10": [-3.13, -1.92, -1.68, -1.45], "optB88-vdW": [-2.95, -1.74, -1.5, -1.27], "RPBE": [-0.73, 0.47, 0.71, 0.95]}, "agreement": "The functionals disagree on the sign at 300 °C, where they differ by up to 2.39 eV, or 186% of its mean size."}, "SiH(CH3)3": {"reaction": "9 Mo(s) + SiH(CH3)3(g) → Mo3Si(s) + 3 Mo2C(s) + 5 H2(g)", "electronic energy, and free energy at 200, 300 and 400 °C with each gas at 1 bar, in eV": {"rev-vdW-DF2": [-0.71, -3.59, -4.0, -4.42], "r²SCAN+rVV10": [-0.13, -3.01, -3.42, -3.84], "optB88-vdW": [-0.32, -3.21, -3.61, -4.04], "RPBE": [0.43, -2.45, -2.85, -3.28]}, "agreement": "The functionals agree on the sign at 300 °C, where they differ by up to 1.15 eV, or 33% of its mean size."}}, "decomposition_in_the_gas": {"method": "Single points in Gaussian bases in our DFT code, on PBE0-D3(BJ) structures, for the single steps that a search with the learned potential OrbMol-v2 found likeliest. Saddles have transition-state theory's rates, and bonds that break without one a ceiling, from rejoining at every collision. The rates are for 10 Pa of the vapour in 100 Pa of N2, and are forward ones alone, so less is lost where the products rejoin. Surfaces, chains and routes of several steps aren't counted, and can be far faster. Against 5 measured rates of silanes' and aluminium alkyls' eliminations at high pressure, the rates were off by a mean factor of 18.1 in ωB97M-V, 19.8 in PBE0-D3(BJ) and 86.0 in r²SCAN-D4. As free-energy barriers, in ωB97M-V, 8 differences between them of over 0.2 eV (0.68 on average) were 29% off, and 100% had the right sign. So ωB97M-V missed our pass mark (tenfold, with differences under 50% off and 85% right in sign). No transition metal's rate was checked, nor the slowing at low pressure. These rates aren't in the simulation.", "MoO2I2": {"fastest_at_400_°C": "MoO2I2 → MoO2I + I", "log10 of a ceiling on the calculated channels' forward rate per second at 200, 300 and 400 °C": {"ωB97M-V": [-12.8, -8.4, -5.3], "PBE0-D3(BJ)": [-15.4, -10.5, -7.0], "r²SCAN-D4": [-16.6, -11.4, -7.8], "ωB97M(2)": [-16.1, -11.0, -7.5], "CCSD(T)": [-15.3, -10.3, -6.9]}}, "SiH(CH3)3": {"fastest_at_400_°C": "SiH(CH3)3 → Si(CH3)2 + CH4", "log10 of the calculated channels' forward rate per second at 200, 300 and 400 °C": {"ωB97M-V": [-21.5, -15.3, -10.8], "PBE0-D3(BJ)": [-20.0, -14.0, -9.5], "r²SCAN-D4": [-19.3, -13.0, -8.4], "ωB97M(2)": [-22.0, -15.7, -11.0], "CCSD(T)": [-21.1, -14.9, -10.3]}}}}, "simulated_growth": {"about": "Simulated every 25 °C. Growth is the metal's atoms a nm² in the last cycle, and counts from 0.15. It's unlimited, as in chemical vapour deposition, if it's over 30 or if a dose of the precursor by itself still deposits over a quarter as much after 200 to 1,900 s of it, on the shared steps, which lack any traps or routes that this cycle's add. That deposit may then still be changing, by tenfold or more. What one reactant deposits otherwise is named at about that share, and etching is a net loss of the metal. Such rates assume an endless supply of gas. Self-limited growth needn't be saturated, since the cycle may clear the residues that stop a reactant by itself. A window is where growth is self-limited, the metal's share of the deposit is within 9 at.% of the film's, the precursor doesn't go on depositing with its residues, and no foreign solid is named. One is named only if it's favoured at the end of every dose (in unlimited growth, of the precursor's), among the elements and the incomplete set of compounds, nearly all binary, that were calculated. The face also has to hold over one atom a nm² of each of its foreign elements, even if only in whole ligands, so a solid may be favoured within a window too. Of several, the one that gains most for each of its atoms is named, though another may be more stable. All four functionals put every checked deposition from a halide, a carbonyl or RuO4 too far uphill, by about half of its enthalpy's mean size, so a lack of growth, or etching, may be false even where they agree.", "doubt": "SiO leaves as fast as its vapour pressure in the model allows at 550 to 650 °C in rev-vdW-DF2; 550 to 650 °C in optB88-vdW; 425 to 475 °C in RPBE. That rate is an upper bound, and the pressure can be several powers of ten off, so any etching, onset or end of growth there is unsure. In rev-vdW-DF2 MoO2I2's dose is over 10,000 times its vapour pressure at 50 to 75 °C, so it would probably just condense there. The model doesn't let it, so any growth there may be false. Near or below the simulated amounts of C* and O*, DFT's layers rebuild the face or react, so their saturation is unsure, and a real face may go on reacting.", "rev-vdW-DF2": {"outcomes": {"50 to 375 °C": "no growth of Mo, with solid C favoured", "400 to 550 °C": "no growth of Mo, with solid SiO2 favoured", "575 °C": "self-limited growth, with solid SiO2 favoured", "600 to 650 °C": "self-limited growth, with solid Mo5Si3 favoured"}, "°C": [100, 150, 200, 250, 300, 350, 400], "Mo in a cycle": [0, 0, 0, 0, 0, 0.0062, 0], "Mo from the precursor alone": [0, 0, 0, 0, 0.0086, 0, 0], "at_400_°C_where_the_cycles_give_no_growth": {"left_on_each_nm2": {"O*": 14, "Si*": 9.8, "SiO*": 1.8}}}, "r²SCAN+rVV10": {"outcomes": {"50 to 375 °C": "no growth of Mo, with solid C favoured", "400 to 650 °C": "no growth of Mo, with solid SiO2 favoured"}, "°C": [100, 150, 200, 250, 300, 350, 400], "Mo in a cycle": [0, 0, 0, 0, 0, 0, 0.0058], "Mo from the precursor alone": [0, 0, 0, 0.027, 0, 0, 0], "at_400_°C_where_the_cycles_give_no_growth": {"left_on_each_nm2": {"O*": 14, "Si*": 5.6, "SiCH3*": 3.5, "SiO*": 0.31}, "most_limiting_step": "The face is still slowly filling with O, of which the doses remove less than they bring."}}, "optB88-vdW": {"outcomes": {"50 to 325 °C": "no growth of Mo, with solid C favoured", "350 to 575 °C": "no growth of Mo, with solid SiO2 favoured", "600 °C": "self-limited growth, with solid SiO2 favoured", "625 to 650 °C": "self-limited growth, with solid Mo5Si3 favoured"}, "°C": [100, 150, 200, 250, 300, 350, 400], "Mo in a cycle": [0, 0, 0, 0, 0, 0.006, 0], "Mo from the precursor alone": [0, 0, 0.012, 0.025, 0, 0, 0], "still_changing_in_the_last_cycle": "375 to 400 °C", "at_400_°C_where_the_cycles_give_no_growth": {"left_on_each_nm2": {"O*": 14, "Si*": 5.6, "SiO*": 3.2}, "most_limiting_step": "The face is still slowly filling with O, of which the doses remove less than they bring."}}, "RPBE": {"outcomes": {"50 to 75 °C": "no growth of Mo", "100 to 325 °C": "no growth of Mo, with solid C favoured", "350 to 425 °C": "no growth of Mo, with solid SiO2 favoured", "450 °C": "self-limited growth, with solid C favoured", "475 to 625 °C": "no growth of Mo, with solid C favoured", "650 °C": "self-limited growth"}, "°C": [100, 150, 200, 250, 300, 350, 400], "Mo in a cycle": [0, 0, 0, 0, 0, 0, 0], "Mo from the precursor alone": [0, 0, 0, 0, 0, 0, 0], "at_400_°C_where_the_cycles_give_no_growth": {"left_on_each_nm2": {"O*": 14, "SiCH3*": 6.6}, "most_limiting_step": "SiO* → SiO(g), in the dose and purge of SiH(CH3)3. Its barrier on the bare face is 2.70 eV. Made ten times faster both ways, it raises the growth a few cycles later from 0.0044 to 0.017, the most of 22 tried that pile up no residue. Over the last 20 of 200 more cycles the mean growth is 0.04 with that haste, and 0.0043 without. The gas's vapour pressure may be what limits it."}}, "rev-vdW-DF2, if every adsorbate crowds every other": {"50 °C": "no growth of Mo, with solid MoO2 favoured", "75 to 250 °C": "no growth of Mo", "275 to 650 °C": "no growth of Mo, with solid MoO2 favoured"}, "rev-vdW-DF2, if a metal atom can join or leave the film with one halogen, as at a kink": {"50 to 375 °C": "no growth of Mo, with solid C favoured", "400 to 550 °C": "no growth of Mo, with solid SiO2 favoured", "575 °C": "self-limited growth, with solid SiO2 favoured", "600 to 650 °C": "self-limited growth, with solid Mo5Si3 favoured"}}, "one_simulated_cycle": {"about": "Cycle 13 of rev-vdW-DF2's simulation at 575 °C, on each nm². Only the largest amounts are given.", "doses": [{"dose": "MoO2I2", "gases_given_off_less_taken_up": {"MoO2I2(g)": -1.6, "MoOI3(g)": 0.86, "SiO(g)": 0.15, "MoOI2(g)": 0.12, "SiI2(g)": 0.085, "I2(g)": 0.042, "I(g)": 0.037}, "left_after_its_purge": {"O*": 14, "Si*": 14, "SiO*": 0.11}}, {"dose": "SiH(CH3)3", "gases_given_off_less_taken_up": {"H2(g)": 2.9, "CO(g)": 1.8, "SiH(CH3)3(g)": -0.59, "SiO(g)": 0.32, "CH3(g)": 0.0072}, "left_after_its_purge": {"Si*": 14, "O*": 12}}]}, "simulated_window_up_to_400_°C": {"rev-vdW-DF2": "none", "r²SCAN+rVV10": "none", "optB88-vdW": "none", "RPBE": "none", "agreement": "No functional has one.", "rev-vdW-DF2, if every adsorbate crowds every other": "none", "rev-vdW-DF2, if the steps whose tops weren't found have no barrier": "none", "rev-vdW-DF2, if a metal atom can join or leave the film with one halogen, as at a kink": "none"}}